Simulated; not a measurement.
{"formula": "Mg2C", "space_group": "Fm-3m", "property": "point defect", "of": {"defect": "interstitial Li"}, "method": {"name": "r²SCAN supercell at one k-point, searched from several starting structures in PBEsol, corrected for its size, and set against HSE06's band edges", "program": "VASP 6.6.1, with our DFT code for the band edges and the permittivity, and pydefect 0.10.1 for the correction", "known_error": "This sort of defect wasn't checked systematically, but donors' levels deeper than 0.1 eV were 0.4 eV from measured ones on average, and anion vacancies' 0.6 eV; formation energies were 0.5 eV off for Schottky and Frenkel pairs, nearly all in halides, and a like calculation of neutral oxygen vacancies was 0.8 eV off."}, "notes": ["Charges from +1 to −1 were calculated, in a supercell of 60 atoms whose images lie 10.1 Å apart. There, at one mean-value k-point, away from Γ, VASP relaxed four defect structures with PBEsol, and then, with r²SCAN, the best at each charge that the defect held. A relaxation stops, often at its first step in the second functional, once it is predicted to gain under 4 meV more in the first or 8 meV in the second, and that gain is counted. One that runs out of steps may have up to 50 meV left. The size correction (after Kumagai and Oba) uses a static permittivity of 15.1.", "Aligned by the mean electrostatic potential, HSE06's valence-band top lies 0.40 eV below r²SCAN's, and its conduction-band bottom 0.11 eV below r²SCAN's, whose gap is 1.11 eV with the supercell's settings. Unless it is said below, a deep level stays put while those edges move, so its depth changes by that edge's shift.", "Only the nearest neighbours are listed, so longer bonds may be left out.", "The remaining notes are on the crystal's structure and ground state.", "The gap in r²SCAN is typically 20 to 30% too narrow, by our tests."], "caution": "Some of these results are doubtful; see the notes after them.", "values": {"host_band_gap_eV": 1.4, "stable_charges": [1, 0], "transition_levels": [{"charges": "+1/0", "above_valence_band_eV": 1.38, "below_conduction_band_eV": 0.02, "kind": "shallow donor"}], "formation_energy_with_fermi_level_at_valence_band_top_eV": {"+1": 0.42, "0": 1.8}, "formation_energy_with_fermi_level_in_mid_gap_eV": 1.12, "growth_for_these_energies": {"favours_the_defect": "most", "chemical_potentials_from_elements_at_0_K_eV": {"Li": -0.23}, "in_equilibrium_with": ["the phases into which the crystal would decompose, in its place", "elemental C", "solid LiC₁₂ from the Materials Project"]}}, "structure": {"cell": {"a": 5.422}, "sites": [["Mg", "8c", 0.25, 0.25, 0.25], ["C", "4a", 0, 0, 0]], "relaxed_in": "r²SCAN", "starting_structure": "a calculated one from the Materials Cloud three-dimensional crystals database, as copied in the data set Massive Atomic Diversity"}, "ground_state": {"method": "r²SCAN", "program": "our DFT code", "energy_above_hull_meV_per_atom": 161, "magnetic_order": "none"}, "notes_on_the_results": {"notes": ["The level (+1/0) is shallow: no deeper state of its electron was found by a search that began in PBEsol, and a hydrogen-like model with a calculated band mass of 0.27 free-electron masses binds it by roughly 0.016 eV.", "At a charge of +1, it has 8 Mg at 2.45 Å and 6 C at 2.64 to 2.68 Å.", "These energies put the crystal 161 meV per atom above its competing phases of other formulas, so it is taken as level with them, which narrows the chemical potentials' range or fixes them. From its element at 0 K, whatever else that would form, it costs 0.22 eV less.", "No growth is in equilibrium with so unstable a crystal. Its own atoms' chemical potentials are on average 0.16 eV higher than those that are used, and one element's may be many times that, which would shift the formation energies, but not the levels."]}, "run_times": {"this_property": ["Our DFT code, r²SCAN single point (3 atoms, 6×6×6 k-mesh): 4 s on 4 vCPUs (AMD EPYC).", "Our DFT code, HSE06 single point with band energies, 2 runs (3 atoms, 7×7×7 k-mesh): 7 s (bands at 1 k-point) and 10 s (bands at 3 k-points) on 16 vCPUs (AMD EPYC).", "Our DFT code, r²SCAN single point with band energies (3 atoms, 432 k-points, bands at 4 k-points): 4 s on 4 vCPUs (AMD EPYC).", "Our DFT code, r²SCAN DFPT Γ-point phonons, permittivity and Born charges with their ground state (3 atoms, 7×7×7 k-mesh, further k-points of its own for the field's response): 9 s on 4 vCPUs (AMD EPYC).", "pydefect, finite-size charge corrections, 4 runs: 2 s each on 4 vCPUs (Intel Xeon), summing to 8 s.", "Its runs, timed or not, include those on the perfect crystal, and any on an element, but not those behind its hull of competing phases."]}}